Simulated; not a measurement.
{"material": "monolayer ZrSe₂ on TiSe₂", "family": "contacts to monolayer semiconductors", "design": {"channel": "ZrSe2", "contact": "TiSe2", "face": null}, "system": "monolayer ZrSe₂ on TiSe₂", "channel": "ZrSe₂", "contact": "TiSe₂", "contact_structure": "1T", "contact_face": "(0001)", "method": "One unstrained sheet on a slab of the contact, relaxed in r²SCAN+rVV10 by our DFT code, with 0.1 eV of Gaussian smearing, from a structure that the learned potential PET-MAD had chosen and relaxed. The free sheet's HSE06 band edges, with spin–orbit shifts from r²SCAN in VASP, are placed by the electrostatic potential at the sheet's innermost atoms. The values are the cells' weighted mean.", "check_against_measurements": {"summary": "Against published spectra of 18 monolayers on clean conductors (such as those of Bruix et al.), hole barriers were 0.20 eV off (root mean square, and 0.64 at worst), and the change from one channel to another 0.13 eV off, while three monolayer transistors' electron barriers (Xing et al. and Liu et al.) were 0.16 to 0.63 eV under the calculated ones. The change from one contact to another is much less sure: in those spectra it was 0.23 eV off, no better than predicting no change (0.20), and in devices, mostly of thicker flakes that were calculated as one sheet, it was 0.34 eV off against 0.42, a gain that rests on one laboratory's series, with only 5 of 14 large calculated changes measured at half their size or more. One more measured contact gave no result, as its relaxation didn't settle. A later comparison, with one spectrum each of MoSSe, WSSe, PtTe₂, phosphorene, arsenene and PbI₂ (such as that of Sakano et al.), was worse: their hole barriers were 0.38 eV off (0.73 for phosphorene), and a change of channel 0.41 eV, against 0.73 for predicting none. Beyond those, only the dichalcogenides of Mo and W, PtSe₂, InSe and GaSe were compared. The other properties, the metallic compounds and most of the other contacts weren't.", "properties": {"electron barrier": {"bar": "missed, with an error of 0.23 eV in a change of contact in spectra, against 0.20 for predicting no change, though it met the bar in devices and, over all the spectra, for a change of channel", "least_change_taken_as_resolved": "0.45 eV"}, "hole barrier": {"bar": "missed, with an error of 0.23 eV in a change of contact in spectra, against 0.20 for predicting no change, though it met the bar in devices and, over all the spectra, for a change of channel", "least_change_taken_as_resolved": "0.45 eV"}}, "failed": {"a barrier's change between two contacts, against spectra": "an error in a change of 0.23 eV, against a bar of 0.40 and 0.20 for predicting no change, though it beat that against devices"}}, "limits": "This is an ideal, clean and static contact to an undoped sheet, unlike a metal that is evaporated straight onto one. The free sheet's edges are moved rigidly, which leaves out the contact's screening of the gap and the mixing of their states. Barriers read from transistors can be far lower. Only pure Fe, Co and Ni have spin, and no charge density wave is looked for, though a contact's free top layer can relax into one. The sheet can shift one thin slab's work function by up to about 0.3 eV.", "definitions": "The electron barrier is the sheet's conduction edge less the Fermi level, and the hole barrier the Fermi level less its valence edge. The spacing is between the two facing planes of atoms. The work of separation parts the two without letting either relax.", "free_sheet": {"structure": "1T", "lattice_A": [3.792, 3.792], "ionisation_energy_eV": 6.015, "electron_affinity_eV": 4.972}, "values": {"electron_barrier_eV": 0.52, "hole_barrier_eV": 0.523, "work_function_of_slab_underside_eV": 5.506, "vacuum_level_change_on_adding_sheet_eV": -0.013, "rigid_work_of_separation_J_per_m2": 0.253, "spacing_between_outer_planes_A": 3.366}, "cells": [{"contact_thickness": "2 layers", "contact_strains": [0.0402, -0.037], "area_A2": 174.37, "weight": 1, "values": {"electron_barrier_eV": 0.52, "hole_barrier_eV": 0.523, "work_function_of_slab_underside_eV": 5.506, "vacuum_level_change_on_adding_sheet_eV": -0.013, "rigid_work_of_separation_J_per_m2": 0.253, "spacing_between_outer_planes_A": 3.366}, "largest_force_eV_per_A": 0.015, "structure_from_learned_potential": {"cell_A": [[-11.377, -6.568, 0.0], [3.792, -13.137, 0.0], [0.0, 0.0, 29.707]], "symbols": ["Zr", "Se", "Se", "Zr", "Se", "Se", "Zr", "Se", "Se", "Zr", "Se", "Se", "Zr", "Se", "Se", "Zr", "Se", "Se", "Zr", "Se", "Se", "Zr", "Se", "Se", "Zr", "Se", "Se", "Zr", "Se", "Se", "Zr", "Se", "Se", "Zr", "Se", "Se", "Zr", "Se", "Se", "Zr", "Se", "Se", "Se", "Se", "Se", "Se", "Se", "Se", "Se", "Se", "Se", "Se", "Se", "Se", "Se", "Se", "Se", "Se", "Ti", "Ti", "Ti", "Ti", "Ti", "Ti", "Ti", "Ti", "Ti", "Ti", "Ti", "Ti", "Ti", "Ti", "Ti", "Ti", "Se", "Se", "Se", "Se", "Se", "Se", "Se", "Se", "Se", "Se", "Se", "Se", "Se", "Se", "Se", "Se", "Se", "Se", "Se", "Se", "Se", "Se", "Se", "Se", "Se", "Se", "Se", "Se", "Se", "Se", "Se", "Se", "Ti", "Ti", "Ti", "Ti", "Ti", "Ti", "Ti", "Ti", "Ti", "Ti", "Ti", "Ti", "Ti", "Ti", "Ti", "Ti", "Se", "Se", "Se", "Se", "Se", "Se", "Se", "Se", "Se", "Se", "Se", "Se", "Se", "Se", "Se", "Se"], "positions_A": [[-8.292, -32.289, 21.108], [-8.274, -30.1, 22.686], [-6.393, -31.18, 19.537], [-10.185, -29.002, 21.154], [-10.181, -26.798, 22.699], [-8.298, -27.901, 19.566], [-12.091, -25.72, 21.14], [-12.086, -23.509, 22.674], [-10.2, -24.628, 19.554], [-6.392, -29.002, 21.116], [-6.391, -26.81, 22.679], [-4.497, -27.898, 19.537], [-8.294, -25.719, 21.121], [-8.297, -23.518, 22.672], [-6.393, -24.629, 19.548], [-10.194, -22.437, 21.1], [-10.183, -20.24, 22.662], [-8.288, -21.348, 19.528], [-2.604, -29.008, 21.099], [-2.6, -26.822, 22.675], [-0.701, -27.898, 19.534], [-4.497, -25.725, 21.12], [-4.514, -23.533, 22.691], [-2.59, -24.618, 19.57], [-6.402, -22.441, 21.11], [-6.405, -20.24, 22.667], [-4.483, -21.358, 19.566], [-8.297, -19.156, 21.092], [-8.282, -16.961, 22.662], [-6.391, -18.061, 19.532], [-0.704, -25.725, 21.127], [-0.701, -23.537, 22.707], [1.195, -24.603, 19.568], [-2.606, -22.444, 21.159], [-2.613, -20.233, 22.698], [-0.707, -21.344, 19.598], [-4.508, -19.158, 21.115], [-4.499, -16.953, 22.663], [-2.603, -18.067, 19.552], [-2.608, -15.869, 21.097], [-2.594, -13.681, 22.672], [-0.704, -14.761, 19.529], [-7.941, -7.43, 16.158], [-5.34, -4.981, 16.168], [-2.741, -2.514, 16.212], [-0.129, -0.038, 16.204], [-7.012, -10.705, 16.156], [-4.412, -8.259, 16.125], [-1.799, -5.809, 16.175], [0.817, -3.323, 16.198], [-6.066, -13.991, 16.186], [-3.473, -11.53, 16.149], [-0.869, -9.088, 16.158], [1.75, -6.614, 16.191], [-5.099, -17.282, 16.188], [-2.511, -14.818, 16.19], [0.085, -12.362, 16.193], [2.7, -9.898, 16.198], [-6.427, -8.778, 14.611], [-3.788, -6.342, 14.629], [-1.185, -3.881, 14.682], [-9.967, -7.967, 14.67], [-5.496, -12.075, 14.639], [-2.871, -9.639, 14.614], [-0.245, -7.177, 14.657], [-9.03, -11.262, 14.666], [-4.525, -15.351, 14.666], [-1.92, -12.92, 14.656], [0.693, -10.463, 14.667], [-8.082, -14.554, 14.675], [-7.355, -5.487, 14.648], [-4.738, -3.056, 14.678], [1.65, -13.736, 14.693], [-7.121, -17.826, 14.68], [-5.857, -6.843, 13.108], [-3.238, -4.375, 13.138], [-0.646, -1.925, 13.157], [-9.42, -6.025, 13.142], [-4.915, -10.148, 13.1], [-2.289, -7.672, 13.11], [0.304, -5.207, 13.142], [-8.485, -9.316, 13.127], [-3.959, -13.431, 13.13], [-1.341, -10.972, 13.122], [1.26, -8.502, 13.14], [-7.53, -12.606, 13.133], [-3.004, -16.696, 13.138], [-0.392, -14.246, 13.15], [2.207, -11.788, 13.155], [-6.571, -15.884, 13.148], [-7.822, -7.39, 10.051], [-5.214, -4.926, 10.051], [-2.607, -2.463, 10.051], [0.0, 0.0, 10.051], [-6.874, -10.674, 10.051], [-4.266, -8.211, 10.051], [-1.659, -5.747, 10.051], [0.948, -3.284, 10.051], [-5.926, -13.958, 10.051], [-3.318, -11.495, 10.051], [-0.711, -9.032, 10.051], [1.896, -6.568, 10.051], [-4.977, -17.242, 10.051], [-2.37, -14.779, 10.051], [0.237, -12.316, 10.051], [2.844, -9.853, 10.051], [-6.32, -8.758, 8.523], [-3.713, -6.295, 8.523], [-1.106, -3.832, 8.523], [-9.876, -7.937, 8.523], [-5.372, -12.042, 8.523], [-2.765, -9.579, 8.523], [-0.158, -7.116, 8.523], [-8.928, -11.221, 8.523], [-4.424, -15.326, 8.523], [-1.817, -12.863, 8.523], [0.79, -10.4, 8.523], [-7.98, -14.505, 8.523], [-7.269, -5.474, 8.523], [-4.661, -3.011, 8.523], [1.738, -13.684, 8.523], [-7.032, -17.79, 8.523], [-5.768, -6.842, 7.0], [-3.16, -4.379, 7.0], [-0.553, -1.916, 7.0], [-9.323, -6.021, 7.0], [-4.819, -10.126, 7.0], [-2.212, -7.663, 7.0], [0.395, -5.2, 7.0], [-8.375, -9.305, 7.0], [-3.871, -13.411, 7.0], [-1.264, -10.948, 7.0], [1.343, -8.484, 7.0], [-7.427, -12.59, 7.0], [-2.923, -16.695, 7.0], [-0.316, -14.232, 7.0], [2.291, -11.768, 7.0], [-6.478, -15.874, 7.0]]}, "structure_after_dft": {"cell_A": [[-11.377, -6.568, 0.0], [3.792, -13.137, 0.0], [0.0, 0.0, 29.707]], "symbols": ["Zr", "Se", "Se", "Zr", "Se", "Se", "Zr", "Se", "Se", "Zr", "Se", "Se", "Zr", "Se", "Se", "Zr", "Se", "Se", "Zr", "Se", "Se", "Zr", "Se", "Se", "Zr", "Se", "Se", "Zr", "Se", "Se", "Zr", "Se", "Se", "Zr", "Se", "Se", "Zr", "Se", "Se", "Zr", "Se", "Se", "Se", "Se", "Se", "Se", "Se", "Se", "Se", "Se", "Se", "Se", "Se", "Se", "Se", "Se", "Se", "Se", "Ti", "Ti", "Ti", "Ti", "Ti", "Ti", "Ti", "Ti", "Ti", "Ti", "Ti", "Ti", "Ti", "Ti", "Ti", "Ti", "Se", "Se", "Se", "Se", "Se", "Se", "Se", "Se", "Se", "Se", "Se", "Se", "Se", "Se", "Se", "Se", "Se", "Se", "Se", "Se", "Se", "Se", "Se", "Se", "Se", "Se", "Se", "Se", "Se", "Se", "Se", "Se", "Ti", "Ti", "Ti", "Ti", "Ti", "Ti", "Ti", "Ti", "Ti", "Ti", "Ti", "Ti", "Ti", "Ti", "Ti", "Ti", "Se", "Se", "Se", "Se", "Se", "Se", "Se", "Se", "Se", "Se", "Se", "Se", "Se", "Se", "Se", "Se"], "positions_A": [[-8.284, -32.284, 21.098], [-8.271, -30.098, 22.673], [-6.388, -31.184, 19.525], [-10.18, -28.998, 21.131], [-10.183, -26.805, 22.692], [-8.297, -27.892, 19.552], [-12.086, -25.715, 21.128], [-12.088, -23.515, 22.675], [-10.198, -24.623, 19.551], [-6.387, -28.996, 21.092], [-6.385, -26.815, 22.671], [-4.497, -27.897, 19.517], [-8.289, -25.712, 21.118], [-8.296, -23.522, 22.681], [-6.397, -24.624, 19.543], [-10.189, -22.431, 21.103], [-10.181, -20.239, 22.664], [-8.288, -21.351, 19.532], [-2.599, -29.002, 21.072], [-2.595, -26.826, 22.659], [-0.696, -27.902, 19.517], [-4.493, -25.719, 21.102], [-4.503, -23.54, 22.684], [-2.59, -24.62, 19.552], [-6.397, -22.437, 21.116], [-6.404, -20.24, 22.67], [-4.494, -21.358, 19.56], [-8.291, -19.149, 21.088], [-8.281, -16.956, 22.65], [-6.392, -18.066, 19.52], [-0.697, -25.721, 21.105], [-0.698, -23.541, 22.689], [1.203, -24.608, 19.55], [-2.6, -22.438, 21.136], [-2.613, -20.239, 22.688], [-0.707, -21.339, 19.579], [-4.503, -19.152, 21.105], [-4.504, -16.954, 22.656], [-2.606, -18.064, 19.545], [-2.602, -15.866, 21.091], [-2.592, -13.681, 22.664], [-0.7, -14.767, 19.525], [-7.928, -7.466, 16.153], [-5.332, -4.985, 16.162], [-2.727, -2.56, 16.201], [-0.127, -0.043, 16.2], [-7.005, -10.744, 16.154], [-4.403, -8.265, 16.123], [-1.782, -5.855, 16.169], [0.816, -3.325, 16.192], [-6.057, -14.033, 16.187], [-3.475, -11.539, 16.147], [-0.852, -9.137, 16.157], [1.752, -6.618, 16.188], [-5.082, -17.324, 16.186], [-2.508, -14.827, 16.187], [0.098, -12.411, 16.189], [2.705, -9.905, 16.196], [-6.445, -8.72, 14.614], [-3.776, -6.421, 14.613], [-1.218, -3.806, 14.672], [-9.944, -8.062, 14.653], [-5.514, -12.012, 14.635], [-2.845, -9.716, 14.608], [-0.278, -7.099, 14.647], [-9.008, -11.354, 14.651], [-4.554, -15.291, 14.664], [-1.899, -12.999, 14.649], [0.664, -10.385, 14.658], [-8.06, -14.642, 14.663], [-7.381, -5.431, 14.642], [-4.724, -3.135, 14.653], [1.621, -13.66, 14.683], [-7.1, -17.919, 14.665], [-5.829, -6.883, 13.096], [-3.222, -4.382, 13.124], [-0.617, -1.968, 13.143], [-9.401, -6.028, 13.131], [-4.892, -10.188, 13.093], [-2.273, -7.682, 13.101], [0.331, -5.253, 13.129], [-8.467, -9.32, 13.116], [-3.938, -13.471, 13.123], [-1.328, -10.979, 13.113], [1.287, -8.548, 13.131], [-7.518, -12.613, 13.125], [-2.98, -16.734, 13.126], [-0.38, -14.248, 13.137], [2.235, -11.832, 13.144], [-6.556, -15.889, 13.14], [-7.822, -7.39, 10.067], [-5.214, -4.926, 10.067], [-2.607, -2.463, 10.067], [0.0, 0.0, 10.067], [-6.874, -10.674, 10.067], [-4.266, -8.211, 10.067], [-1.659, -5.747, 10.067], [0.948, -3.284, 10.067], [-5.926, -13.958, 10.067], [-3.318, -11.495, 10.067], [-0.711, -9.032, 10.067], [1.896, -6.568, 10.067], [-4.977, -17.242, 10.067], [-2.37, -14.779, 10.067], [0.237, -12.316, 10.067], [2.844, -9.853, 10.067], [-6.32, -8.758, 8.547], [-3.713, -6.295, 8.547], [-1.106, -3.832, 8.547], [-9.876, -7.937, 8.547], [-5.372, -12.042, 8.547], [-2.765, -9.579, 8.547], [-0.158, -7.116, 8.547], [-8.928, -11.221, 8.547], [-4.424, -15.326, 8.547], [-1.817, -12.863, 8.547], [0.79, -10.4, 8.547], [-7.98, -14.505, 8.547], [-7.269, -5.474, 8.547], [-4.661, -3.011, 8.547], [1.738, -13.684, 8.547], [-7.032, -17.79, 8.547], [-5.768, -6.842, 7.019], [-3.16, -4.379, 7.019], [-0.553, -1.916, 7.019], [-9.323, -6.021, 7.019], [-4.819, -10.126, 7.019], [-2.212, -7.663, 7.019], [0.395, -5.2, 7.019], [-8.375, -9.305, 7.019], [-3.871, -13.411, 7.019], [-1.264, -10.948, 7.019], [1.343, -8.484, 7.019], [-7.427, -12.59, 7.019], [-2.923, -16.695, 7.019], [-0.316, -14.232, 7.019], [2.291, -11.768, 7.019], [-6.478, -15.874, 7.019]]}}], "notes_on_the_results": {"notes": ["the contact's top layer has distorted, by up to 0.10 Å, as in a charge density wave that fits this cell or by the sheet's pull, while the slab's bottom was held flat, so the barriers and the step in the vacuum level include any change that this makes in the contact"]}, "run_times": ["starting structure from the learned potential PET-MAD (138 atoms): 42 s on 16 vCPUs (AMD EPYC).", "r²SCAN+rVV10 relaxation in our DFT code (138 atoms): 5,358 s on 60 vCPUs (Intel Xeon).", "r²SCAN+rVV10 single point in our DFT code (138 atoms): 213 s on 60 vCPUs (AMD EPYC).", "r²SCAN+rVV10 single points on the whole and its two parts in our DFT code (138 atoms): 202 s on 60 vCPUs (AMD EPYC)."]}